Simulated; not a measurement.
{"formula": "Sb2Se3", "space_group": "C2/m", "property": "point defect", "of": {"defect": "Te on Sb's site", "site": ["Sb", "4i", 0.3044, 0, 0.8632]}, "method": {"name": "r²SCAN+rVV10 supercell at one k-point, searched from several starting structures in PBEsol, corrected for its size, and set against HSE06's band edges", "program": "VASP 6.6.1, with our DFT code for the band edges and the permittivity, and pydefect 0.10.1 for the correction", "known_error": "Twenty donors' levels were 0.15 eV from measured ones on average, but the seven deeper than 0.1 eV were 0.4 off and the worst 1.4; formation energies were 0.5 eV off for Schottky and Frenkel pairs, nearly all in halides, and a like calculation of neutral oxygen vacancies was 0.8 eV off."}, "notes": ["Charges from +1 to −1 were calculated, in a supercell of 50 atoms whose images lie 9.9 Å apart. There, at one mean-value k-point, away from Γ, VASP relaxed twelve defect structures with PBEsol, and then, with r²SCAN+rVV10, the best at each charge that the defect held. A relaxation stops, often at its first step in the second functional, once it is predicted to gain under 4 meV more in the first or 8 meV in the second, and that gain is counted. One that runs out of steps may have up to 50 meV left. The size correction (after Kumagai and Oba) uses a static permittivity of 19 to 121 by axis. Of two sites it is on the one that is lowest at a charge of +1, by 0.10 eV in PBEsol. Its other charges were started only there, and on another site its levels may differ.", "The remaining notes are on the crystal's structure and ground state.", "Without spin–orbit coupling, a narrow gap in r²SCAN+rVV10 of a compound of Sb, Te, Hg or Tl can be too wide as well as too narrow."], "caution": "Some of these results are doubtful; see the notes after them.", "structure": {"cell": {"a": 14.096, "b": 4, "c": 9.913, "beta": 96.68}, "sites": [["Sb", "4i", 0.1142, 0, 0.4524], ["Sb", "4i", 0.3044, 0, 0.8632], ["Se", "4i", 0.1245, 0, 0.9616], ["Se", "4i", 0.2761, 0, 0.3452], ["Se", "4i", 0.4689, 0, 0.7088]], "relaxed_in": "r²SCAN+rVV10", "starting_structure": "a guess, made by putting other elements into another crystal's structure, and relaxing or resizing it with learned potentials"}, "values": {"host_band_gap_eV": 0.83, "stable_charges": [1, -1], "further_charges_may_be_stable": true, "transition_levels": [{"charges": "+1/-1", "above_valence_band_eV": 0.75, "below_conduction_band_eV": 0.08}], "formation_energy_with_fermi_level_at_valence_band_top_eV": {"+1": -0.01, "-1": 1.49}, "formation_energy_with_fermi_level_in_mid_gap_eV": 0.41, "growth_for_these_energies": {"favours_the_defect": "most", "chemical_potentials_from_elements_at_0_K_eV": {"Te": 0.0, "Sb": -0.55}, "in_equilibrium_with": ["elemental Te", "solid SbSe₂ (structure by analogy)"]}}, "ground_state": {"method": "r²SCAN+rVV10", "program": "our DFT code", "energy_above_hull_meV_per_atom": 16, "magnetic_order": "none"}, "notes_on_the_results": {"notes": ["Aligned by the mean electrostatic potential, HSE06's valence-band top lies 0.13 eV below r²SCAN+rVV10's, and its conduction-band bottom 0.11 eV above r²SCAN+rVV10's, whose gap is 0.59 eV with the supercell's settings. These values leave out spin–orbit coupling, which narrows the ground state's gap by 0.07 eV. Unless it is said below, a deep level stays put while those edges move, so its depth changes by that edge's shift.", "The level (+1/−1) takes more than one electron at once, but there the charge 0 lies 0.08 eV higher by a hydrogen-like estimate, so near that a negative U isn't shown.", "At a charge of +1, it has 6 Se at 2.69 to 2.97 Å, where Sb had 6 Se at 2.76 to 3.00 Å. At a charge of −1, it has 4 Se at 2.68 to 2.88 Å, where Sb had 6 Se at 2.76 to 3.00 Å (of which 2 Se are now 3.29 to 3.35 Å away).", "With the Fermi level less than 0.01 eV above the valence-band top its energy is below zero, so it would form until it had pushed the Fermi level back.", "The level (+1/−1) lies so near the conduction-band bottom that the charge −1 may not be stable. Only the nearest neighbours are listed, so longer bonds may be left out.", "The remaining notes are on the crystal's structure and ground state.", "The crystal lies 16 meV per atom above another structure of this formula, a measured one (COD 1537807) in space group Pnma, whose strongest bonds, judged by their lengths, form chains."]}, "run_times": {"this_property": ["Our DFT code, r²SCAN single point, 2 runs (10 atoms): 9 s (40 k-points) and 14 s (144 k-points) on 4 vCPUs (AMD EPYC).", "Our DFT code, r²SCAN single point with band energies (10 atoms, 96 k-points, bands at 141 k-points): 16 s on 16 vCPUs (AMD EPYC).", "Our DFT code, r²SCAN single point with band energies, 4 runs (10 atoms): from 12 s (96 k-points, bands at 10 k-points) to 18 s (96 k-points, bands at 39 k-points) on 4 vCPUs (AMD EPYC), summing to 61 s.", "Our DFT code, HSE06 single point with band energies (10 atoms, 60 k-points, bands at 7 k-points): 3.3 min on 16 vCPUs (AMD EPYC).", "Our DFT code, r²SCAN DFPT Γ-point phonons, permittivity and Born charges with their ground state (10 atoms, 144 k-points, further k-points of its own for the field's response): 2.8 min on 16 vCPUs (AMD EPYC).", "pydefect, finite-size charge corrections, 11 runs: 2 to 5 s each on 4 vCPUs, summing to 34 s.", "Its runs, timed or not, include those on the perfect crystal, and any on an element, but not those behind its hull of competing phases."]}}